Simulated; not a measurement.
{"formula": "FrRb5Zn2O5", "space_group": "Cm", "property": "electric field gradients and quadrupole couplings", "method": {"name": "r²SCAN", "program": "dft", "known_error": "In our tests on 74 crystals, 83 quadrupole couplings of various elements lay typically 10% from the measured ones, and within 25% four times in five, though small ones can be far off."}, "notes": ["The gradients are for atoms at rest. Vzz is the tensor's principal value of largest size. A coupling is the size of eQVzz/h, for the isotope's tabulated quadrupole moment Q (Stone, IAEA, INDC(NDS)-0833, 2021). A site's number counts its element's sites in the structure's order.", "We haven't compared a gradient at Fr with measurement, so the known error doesn't cover it.", "The values leave out spin–orbit coupling.", "The remaining notes are on the crystal's structure and ground state.", "Nearly all the compounds of Fr from which the hull is built are copies of like elements' compounds, so a missing competing phase is likelier than usual.", "The gap of an oxide of Zn, Cd, In or tetravalent Sn in r²SCAN is often half the real one."], "caution": "Some of these results are doubtful; see the notes after them.", "structure": {"cell": {"a": 7.107, "b": 12.014, "c": 6.93, "beta": 92.85}, "sites": [["Fr", "2a", 0, 0, 0], ["Rb", "2a", 0.3073, 0, 0.614], ["Rb", "4b", 0.1575, 0.2831, 0.7859], ["Rb", "4b", 0.1619, 0.2674, 0.2951], ["Zn", "2a", 0.4553, 0, 0.1216], ["Zn", "2a", 0.8523, 0, 0.4918], ["O", "2a", 0.6082, 0, 0.3582], ["O", "4b", 0.3661, 0.1357, 0.0169], ["O", "4b", 0.4627, 0.3633, 0.5592]], "relaxed_in": "r²SCAN", "starting_structure": "a guess, made by putting other elements into another crystal's structure, with its cell estimated from like compounds, by learned potentials and a fit to DFT's volumes"}, "values": {"sites": {"Fr": {"Vzz_1e21_V_per_m2": 12.9, "asymmetry": 0.64}, "Rb1": {"Vzz_1e21_V_per_m2": -5.92, "asymmetry": 0.74, "isotope": "87Rb", "quadrupole_coupling_size_MHz": 19.1, "highest_NQR_line_MHz": 10.4}, "Rb2": {"Vzz_1e21_V_per_m2": -4.22, "asymmetry": 0.23, "isotope": "87Rb", "quadrupole_coupling_size_MHz": 13.6, "highest_NQR_line_MHz": 6.87}, "Rb3": {"Vzz_1e21_V_per_m2": -3.85, "asymmetry": 0.18, "isotope": "87Rb", "quadrupole_coupling_size_MHz": 12.4, "highest_NQR_line_MHz": 6.25}, "Zn1": {"Vzz_1e21_V_per_m2": 20.3, "asymmetry": 0.18, "Vzz_axis": "at 87° to its shortest bond (to O)", "isotope": "67Zn", "quadrupole_coupling_size_MHz": 60.0, "highest_NQR_line_MHz": 17.9}, "Zn2": {"Vzz_1e21_V_per_m2": 20.6, "asymmetry": 0.23, "Vzz_axis": "at 90° to its shortest bond (to O)", "isotope": "67Zn", "quadrupole_coupling_size_MHz": 60.7, "highest_NQR_line_MHz": 18.0}, "O1": {"Vzz_1e21_V_per_m2": 7.6, "asymmetry": 0.91, "isotope": "17O", "quadrupole_coupling_size_MHz": 4.7, "highest_NQR_line_MHz": 1.26}, "O2": {"Vzz_1e21_V_per_m2": 5.19, "asymmetry": 0.4, "isotope": "17O", "quadrupole_coupling_size_MHz": 3.21, "highest_NQR_line_MHz": 0.936}, "O3": {"Vzz_1e21_V_per_m2": 4.91, "asymmetry": 0.65, "isotope": "17O", "quadrupole_coupling_size_MHz": 3.04, "highest_NQR_line_MHz": 0.852}}}, "ground_state": {"method": "r²SCAN", "program": "dft", "energy_above_hull_meV_per_atom": 0, "magnetic_order": "none"}, "notes_on_the_results": {"notes": ["Where the asymmetry is near 1, Vzz's sign and axis say little."]}, "run_times": {"this_property": ["r²SCAN single point with electric field gradients (13 atoms, 128 k-points): 83 s on 4 vCPUs (Intel Xeon)."]}}